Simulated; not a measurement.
{"formula": "NiPd2", "space_group": "C2/m", "property": "Bader charges", "method": {"name": "r²SCAN, with Bader's analysis of the density", "program": "our DFT code", "known_error": "In our tests on over 100 crystals, our DFT code's and VASP's mean charges of an element differed by 0.01 e in the median, and by about 0.3 e at most, in perchlorates, where our DFT code's match a calculation with all the electrons."}, "notes": ["A Bader charge is not an oxidation state: in a salt it's usually smaller, and in an alloy it also counts how the atoms share the space.", "Our own script averages the atoms' charges, and gives any maximum of the density on a bond between two like atoms of a non-metal or metalloid to those atoms.", "Electrons between the atoms, as in an electride, count as an atom's unless the density has a maximum there.", "The remaining notes are on the crystal's structure and ground state.", "r²SCAN can give a metal moments that are too large, or that the real one lacks, and can choose the wrong order."], "caution": "The crystal's structure or ground state is in some doubt; see the notes after the results.", "structure": {"cell": {"a": 10.222, "b": 2.722, "c": 6.225, "beta": 106.81}, "sites": [["Ni", "4i", 0.1442, 0, 0.028], ["Pd", "4i", 0.195, 0, 0.6495], ["Pd", "4i", 0.4753, 0, 0.7199]], "relaxed_in": "r²SCAN", "starting_structure": "a calculated one from the Alexandria database"}, "values": {"mean_charges_e": {"Ni": 0.35, "Pd": -0.17}, "mean_basin_volumes_Å3": {"Ni": 10.9, "Pd": 15.3}}, "ground_state": {"method": "r²SCAN", "program": "our DFT code", "energy_above_hull_meV_per_atom": 30, "magnetic_order": "ferromagnetic"}, "notes_on_the_results": {"notes": ["The remaining notes are on the crystal's structure and ground state.", "Another structure of this formula, one from Alexandria in space group I4/mmm, lies 26 meV per atom below the crystal."]}, "run_times": {"this_property": ["Our DFT code, r²SCAN single point with Bader charges (6 atoms, 1,152 k-points, spin-polarised): 69 s on 16 vCPUs (AMD EPYC)."]}}